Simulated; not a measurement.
{"formula": "ZnPSeS2", "space_group": "C2/m", "property": "electric field gradients and quadrupole couplings", "method": {"name": "r²SCAN+rVV10", "program": "dft", "known_error": "In our tests on 74 crystals, 83 quadrupole couplings of various elements lay typically 10% from the measured ones, and within 25% four times in five, though small ones can be far off."}, "notes": ["The gradients are for atoms at rest. Vzz is the tensor's principal value of largest size. A coupling is the size of eQVzz/h, for the isotope's tabulated quadrupole moment Q (Stone, IAEA, INDC(NDS)-0833, 2021).", "The remaining notes are on the crystal's structure and ground state.", "The gap in r²SCAN+rVV10 is typically 20 to 30% too narrow, by our tests."], "caution": "Some of these results are doubtful; see the notes after them.", "values": {"sites": {"Zn": {"Vzz_1e21_V_per_m2": -1.28, "asymmetry": 0.94, "Vzz_axis": "at 44° to its shortest bond (to S)", "isotope": "67Zn", "quadrupole_coupling_size_MHz": 3.78, "highest_NQR_line_MHz": 1.01}, "P": {"Vzz_1e21_V_per_m2": -0.68, "asymmetry": 0.12}, "Se": {"Vzz_1e21_V_per_m2": 43.0, "asymmetry": 0.1}, "S": {"Vzz_1e21_V_per_m2": 17.7, "asymmetry": 0.07, "isotope": "33S", "quadrupole_coupling_size_MHz": 29.7, "highest_NQR_line_MHz": 14.9}}}, "structure": {"cell": {"a": 6.109, "b": 10.396, "c": 6.917, "beta": 106.89}, "sites": [["Zn", "4g", 0, 0.1693, 0], ["P", "4i", 0.4376, 0, 0.8336], ["Se", "4i", 0.2464, 0, 0.2564], ["S", "8j", 0.2442, 0.3345, 0.2394]], "relaxed_in": "r²SCAN+rVV10", "starting_structure": "a calculated one, made by putting other elements into a structure from the Materials Project or the Crystallography Open Database and relaxing it with the learned potential PET-OMat"}, "ground_state": {"method": "r²SCAN+rVV10", "program": "dft", "energy_above_hull_meV_per_atom": 5, "magnetic_order": "none"}, "notes_on_the_results": {"notes": ["Where the asymmetry is near 1, Vzz's sign and axis say little."]}, "run_times": {"this_property": ["r²SCAN+rVV10 single point with electric field gradients (10 atoms, 180 k-points): 22 s on 4 vCPUs (AMD EPYC)."]}}